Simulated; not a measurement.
{"formula": "Ti0.25Zr0.75Si2", "space_group": "Cmcm", "property": "random alloy", "of": {"alloy": "Ti1-xZrxSi2", "x": 0.75}, "method": {"name": "r²SCAN on a special quasirandom cell of 60 atoms, at 0 K and without the entropy of mixing", "program": "The DFT code, and icet 4.0 for the arrangement", "known_error": "We have no test on such alloys, and in our tests on eight alloys of two metals, the mixing energy missed the measured or fitted one by 17 meV per atom on average, and by 48 in Cu–Au."}, "notes": ["Neither end member was found to have moments, and the cell was calculated without spin.", "The distances are means over each shared site's 10 nearest atoms.", "The formation energy is relative to ω-Ti (lower in r²SCAN than its usual form), ω-Zr (lower in r²SCAN than its usual form) and diamond Si.", "Our list of phases has no other structure of this formula, so none was compared."], "structure": {"cell": {"a": 3.653, "b": 14.559, "c": 3.645}, "sites": [[{"Ti": 0.25, "Zr": 0.75}, "4c", 0, 0.1054, 0.25], ["Si", "4c", 0, 0.4466, 0.25], ["Si", "4c", 0, 0.7499, 0.25]], "relaxed_in": "r²SCAN", "starting_structure": "one between the relaxed TiSi2 and ZrSi2, both begun in the structure of TiSi2, which is a calculated one from the Materials Project"}, "values": {"mixing_energy_meV_per_atom": 20.1, "interaction_parameter_eV_per_shared_site": 0.322, "formation_energy_eV_per_atom": -0.61, "density_g_per_cm3": 4.68, "volume_Å3_per_atom": 16.16, "volume_above_vegards_law_percent": 0.5, "mean_nearest_neighbour_distances_Å": {"Ti–Si": 2.74, "Zr–Si": 2.79}}, "ground_state": {"method": "r²SCAN", "program": "dft", "energy_above_hull_meV_per_atom": 20}, "notes_on_the_results": {"notes": ["The mixing energy takes the end members on the cell's own k-points, and would be 19.8 meV per atom with them on their usual meshes. In our tests on small cells of metals, the k-points left errors of up to 4 meV per atom in the mixing energy.", "The structure is the supercell's average, in TiSi2's symmetry, and the atoms lie up to 0.13 Å from its sites. A learned potential took the relaxation's first steps, and DFT finished it.", "The TiSi₂ on the hull lies 23 meV per atom below its usual form, which is in space group Fddd (COD 1532210)."]}, "run_times": {"this_property": ["r²SCAN single point, 10 runs (6 atoms): from 5 s (320 k-points, light settings) to 11 s (896 k-points) on 4 vCPUs, summing to 81 s.", "r²SCAN single point, 3 runs: from 9 s (6 atoms, 1,200 k-points) to 2.0 min (60 atoms, 120 k-points) on 16 vCPUs (AMD EPYC), summing to 2.3 min.", "r²SCAN relaxation, 2 runs (6 atoms): 12 s (540 k-points, 6 steps) and 12 s (384 k-points, 5 steps) on 4 vCPUs.", "r²SCAN relaxation, 2 runs: 5 s (6 atoms, 896 k-points, 4 steps) and 2.2 min (60 atoms, 48 k-points, 5 steps) on 16 vCPUs (AMD EPYC).", "r²SCAN single point with band energies, 2 runs (6 atoms): 5 s (540 k-points, bands at 400 k-points) and 5 s (448 k-points, bands at 351 k-points) on 16 vCPUs (AMD EPYC).", "The learned potential PET-MAD, first guess at the structure, which DFT may not use (6 atoms): 11 s on 4 vCPUs (AMD EPYC).", "The learned potential PET-MAD, relaxations of the shaken end members, with the choice of their supercell (60 atoms): 35 s on 4 vCPUs (AMD EPYC).", "icet and the learned potential PET-MAD, search for a special quasirandom structure, and its relaxation to start DFT from (60 atoms): 38 s on 4 vCPUs (AMD EPYC).", "Together these used 90 vCPU-minutes.", "Its runs, timed or not, include those on its pure end members."]}}